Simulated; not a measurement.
{"formula": "Bi3TeSe2", "space_group": "P-3m1", "property": "Bader charges", "method": {"name": "r²SCAN+rVV10, with Bader's analysis of the density", "program": "our DFT code", "known_error": "In our tests on over 100 crystals, our DFT code's and VASP's mean charges of an element differed by 0.01 e in the median, and by about 0.3 e at most, in perchlorates, where our DFT code's match a calculation with all the electrons."}, "notes": ["Sites are numbered by element in the order of the structure's list, and are given only where an element's atoms differ by 0.05 e or more.", "A Bader charge is not an oxidation state: in a salt it's usually smaller, and in an alloy it also counts how the atoms share the space.", "Our own script averages the atoms' charges, and gives any maximum of the density on a bond between two like atoms of a non-metal or metalloid to those atoms.", "Electrons between the atoms, as in an electride, count as an atom's unless the density has a maximum there.", "The values leave out spin–orbit coupling."], "caution": "The crystal's structure or ground state is in some doubt; see the notes after the results.", "structure": {"cell": {"a": 4.281, "c": 23.92}, "sites": [["Bi", "2c", 0, 0, 0.1387], ["Bi", "2d", "1/3", "2/3", 0.2936], ["Bi", "2d", "1/3", "2/3", 0.5359], ["Te", "2d", "1/3", "2/3", 0.0649], ["Se", "2c", 0, 0, 0.3563], ["Se", "2d", "1/3", "2/3", 0.7834]], "relaxed_in": "r²SCAN+rVV10", "starting_structure": "a calculated one from the Open Quantum Materials Database"}, "values": {"mean_charges_e": {"Bi": 0.68, "Te": -0.44, "Se": -0.8}, "charges_of_unlike_sites_e": {"Bi1": 0.87, "Bi2": 1.07, "Bi3": 0.1, "Se1": -0.72, "Se2": -0.88}, "mean_basin_volumes_Å3": {"Bi": 28.7, "Te": 40.9, "Se": 31.4}}, "ground_state": {"method": "r²SCAN+rVV10", "program": "our DFT code", "energy_above_hull_meV_per_atom": 2, "magnetic_order": "none"}, "notes_on_the_results": {"notes": ["The remaining notes are on the crystal's structure and ground state.", "The ground state's bands, in r²SCAN+rVV10, touch or overlap only slightly, and that functional can close a real gap."]}, "run_times": {"this_property": ["Our DFT code, r²SCAN+rVV10 single point with Bader charges (12 atoms, 288 k-points): 19 s on 16 vCPUs (AMD EPYC)."]}}